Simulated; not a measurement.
{"formula": "C14H18O12S2Zn", "space_group": "P-1", "property": "effective masses", "method": {"name": "r²SCAN+rVV10 without spin–orbit coupling or phonons, as the bare bands' conductivity masses, averaged over each edge's carriers at 300 K", "program": "The DFT code and BoltzTraP2 26.3.1"}, "notes": ["A carrier's mass is the harmonic mean over directions.", "The distance to the next band is the least at one k-point, among the states within 0.1 eV of the edge.", "Values are capped at 50 mₑ. A heavier mass is only rough, and the interpolation's noise can make it far too light.", "Coordinates of k are in the reciprocal axes of the conventional cell.", "The remaining notes are on the crystal's structure and ground state.", "The gap in r²SCAN+rVV10 is typically 20 to 30% too narrow, by our tests."], "caution": "Some of these results are doubtful; see the notes after them.", "values": {"electron_mass_mₑ": 4.3, "electron_masses_by_direction_mₑ": {"at 5° from a": 1.8, "at 26° from [01−1]": 9.2, "at 11° from [111]": 26}, "electron_density_of_states_mass_mₑ": 5.5, "effective_density_of_conduction_states_at_300_K_per_cm3": 3.3e+20, "conduction_bottom_at": "zone-boundary point k = (0.5, 0, 0)", "distance_to_the_next_conduction_band_eV": 0.08, "hole_mass_mₑ": 4.3, "hole_masses_by_direction_mₑ": {"at 12° from a": 2.3, "at 12° from the normal to the ac plane": 4.1, "normal to the ab plane": "over 50"}, "hole_density_of_states_mass_mₑ": 4.3, "effective_density_of_valence_states_at_300_K_per_cm3": 2.3e+20, "valence_top_at": "zone-boundary point k = (−0.5, 0.5, 0.5)", "distance_to_the_next_valence_band_eV": 0.2}, "structure": {"cell": {"a": 5.356, "b": 6.85, "c": 11.995, "alpha": 90.8, "beta": 95.89, "gamma": 101.68}, "sites": [["Zn", "1a", 0, 0, 0], ["H", "2i", 0.0357, 0.6597, 0.9028], ["H", "2i", 0.0954, 0.0227, 0.676], ["H", "2i", 0.0988, 0.6086, 0.4556], ["H", "2i", 0.1062, 0.7087, 0.2578], ["H", "2i", 0.1036, 0.133, 0.478], ["H", "2i", 0.1682, 0.2636, 0.18], ["H", "2i", 0.3015, 0.3962, 0.8868], ["H", "2i", 0.3098, 0.5836, 0.7393], ["H", "2i", 0.4776, 0.6091, 0.9079], ["C", "2i", 0.2705, 0.1048, 0.6466], ["C", "2i", 0.2751, 0.689, 0.4275], ["C", "2i", 0.2779, 0.7441, 0.3166], ["C", "2i", 0.2745, 0.1629, 0.5368], ["C", "2i", 0.4925, 0.3025, 0.3772], ["C", "2i", 0.4984, 0.7386, 0.5017], ["C", "2i", 0.4958, 0.1514, 0.7191], ["O", "2i", 0.1035, 0.2669, 0.1004], ["O", "2i", 0.2495, 0.8496, 0.0862], ["O", "2i", 0.2882, 0.6069, 0.6561], ["O", "2i", 0.2837, 0.1481, 0.9024], ["O", "2i", 0.2936, 0.2506, 0.314], ["O", "2i", 0.3125, 0.5397, 0.8717], ["S", "2i", 0.4889, 0.0512, 0.8567]], "relaxed_in": "r²SCAN+rVV10", "starting_structure": "a measured one from the Crystallography Open Database"}, "ground_state": {"method": "r²SCAN+rVV10", "program": "dft", "energy_above_hull_meV_per_atom": 162, "magnetic_order": "none"}, "notes_on_the_results": {"notes": ["Holes, whose edge lies at the zone-boundary point k = (−0.5, 0.5, 0.5): 2.28 mₑ at 12° from a, 4.14 at 12° from the normal to the ac plane and 100 normal to the ab plane, with a harmonic mean of 4.35. Their density-of-states mass, with all bands and valleys, is 4.32 mₑ. At the edge's own wavevector, the next band lies 0.33 eV lower. Among the states within 0.1 eV of the edge, that vertical distance falls to about 0.20 eV.", "The remaining notes are on the crystal's structure and ground state.", "Its volume ends 5% smaller than in the measured structure from which it began. The calculation leaves out thermal and zero-point expansion."], "on_the_method": {"known_error": "We have no test on bands as narrow as its electrons' and holes', whose masses depend strongly on the functional, and whose real carriers often hop as small polarons."}}, "run_times": {"this_property": ["r²SCAN+rVV10 single point with band energies, 5 runs (47 atoms, 24 k-points): from 7 s (bands at 1 k-point) to 56 s (bands at 320 k-points) on 16 vCPUs (AMD EPYC), summing to 2.4 min.", "BoltzTraP2, band interpolation and Boltzmann transport (47 atoms, 4 bands, 334 irreducible k-points): 4 s on 4 vCPUs (AMD EPYC).", "Together these used 38 vCPU-minutes."]}}